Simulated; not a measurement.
{"material": "GaN with As on 8.33% of the anion sites, stress-free", "series": ["Wurtzites with 4 As on anion sites, in a cell of 48 formula units, stress-free: the host changes", "GaN with n As on anion sites, in a cell of 48 formula units, stress-free: the number n changes"], "method": "Plane-wave PAW DFT in our DFT code, with static nuclei, in a neutral periodic cell of 48 formula units, Ga48N44As4. Structures were searched with the learned potential PET-MAD, which also proposed the steps, and relaxed on r²SCAN+rVV10's forces at the k-point (¼, ¼, ¼). Values in r²SCAN, PBEsol and LDA are each relaxed again in that functional, on its own lattice, and HSE06's are single points on the r²SCAN+rVV10 structures. Energies, gaps and charges are taken on four k-points that include Γ, after a search for lower electronic states, which also tries spin in the main method, and in the others if the gap is narrow. A gap is between the last filled and the first empty level there, a defect's included. The smooth cutoff is centred at 570 eV, or 510 eV in HSE06. The cell's size and c/a are free, and it keeps its hexagonal or cubic shape. Coordinations are Hoppe's effective ones, with their weighted bond lengths. PET-MAD tried each compensating vacancy or guest anion on each site in turn, separately in each stress-free phase. The layered structure is the wurtzite's own cell, relaxed with each column's mean buckling held at zero, so it needn't be a minimum. Two cells' levels are lined up by the mean electrostatic potential at their N atoms. There is no vibrational, surface or interface energy.", "known_errors": ["The checks against measurements give mean differences, for r²SCAN+rVV10 unless another method is named. Our marks were set beforehand. A value's is in brackets, and changes between compositions or stresses have to be within 50% of their size, with 80% going the right way.", "The lattice constant a, against AlScN and GaScN films: 0.8% off on 13 values (mark 1%); the changes are 31% off; 9 of 9 go the right way. This met our marks.", "The ratio c/a, against AlScN, AlBN, GaScN and ZnMgO films: 0.9% off on 20 values (mark 1.5%); the changes are 33% off; 12 of 12 go the right way. This met our marks.", "The HSE06 gap, against AlScN, AlBN, AlYN and ZnMgO films: 12% off on 13 values (mark 10%); the changes are 39% off; 7 of 8 go the right way. This missed our marks.", "The dopant's share past which rock salt is lower than wurtzite, against where it first appears in films: 33% off on 4 values (mark 25%). This missed our marks. It's 49% against 35 to 40% in AlScN, 37% against 58% in ZnMgO, and 19% against 30% in AlCrN.", "Other dopants weren't checked, nor the effects of vacancies or strain.", "VASP's r²SCAN+rVV10 differs by 1% on 7 energies (of 339 meV per formula unit on average).", "In undoped crystals, on 33 energies (of 350 meV per formula unit on average), the differences from the RPA are 3% for r²SCAN+rVV10, 5% for r²SCAN, 9% for PBEsol, 6% for LDA and 4% for HSE06.", "A doped cell's stress-free phases are searched twice, the second time harder. So a lower form may remain.", "Another quasi-random arrangement of the dopants changed 36 energies between phases by 5% on average, and 27 meV per formula unit at most."], "energy_over_the_wurtzite_phase_meV_per_formula_unit": {"layered hexagonal (held flat)": {"r²SCAN+rVV10": 534.9, "r²SCAN": 533.9, "PBEsol": 508.1, "LDA": 528.5, "HSE06": 532.2, "methods_agree_on_the_sign": "yes"}, "zinc blende": {"r²SCAN+rVV10": 7.4, "r²SCAN": 7.8, "PBEsol": 7.8, "LDA": 6.2, "HSE06": 12.3, "methods_agree_on_the_sign": "yes"}}, "lowest_of_these": {"r²SCAN+rVV10": "wurtzite", "r²SCAN": "wurtzite", "PBEsol": "wurtzite", "LDA": "wurtzite", "HSE06": "wurtzite"}, "changes": {"from": "GaN, stress-free", "the layered hexagonal (held flat) phase's energy over the wurtzite phase's, in meV per formula unit": {"r²SCAN+rVV10": 44.7, "r²SCAN": 38.5, "PBEsol": 40.0, "LDA": 41.5, "HSE06": 42.5, "methods_agree_on_the_sign": "yes"}, "the zinc blende phase's energy over the wurtzite phase's, in meV per formula unit": {"r²SCAN+rVV10": -6.3, "r²SCAN": -6.2, "PBEsol": -3.8, "LDA": -4.6, "HSE06": -6.6, "methods_agree_on_the_sign": "yes"}, "the wurtzite phase's gap, in eV": {"r²SCAN+rVV10": -0.65, "r²SCAN": -0.65, "PBEsol": -0.64, "LDA": -0.68, "HSE06": -0.78, "methods_agree_on_the_sign": "yes"}, "the wurtzite phase's last filled and first empty levels, in eV": {"HSE06": [0.67, -0.12]}}, "phases": {"wurtzite": {"search": "PET-MAD relaxed 251 starts, of which 251 kept this phase, and r²SCAN+rVV10 refined 18.", "r²SCAN+rVV10": {"a_A": 3.242, "c_A": 5.281, "c_over_a": 1.629, "mean_u": 0.3766, "least_and_most_buckling_of_a_column_A": [0.31, 0.72], "volume_per_cation_site_A3": 24.04, "by_element": {"Ga": {"coordination": 3.8, "bond_A": 1.967, "bader_charge_e": 1.59}, "N": {"coordination": 4.0, "bond_A": 1.96, "bader_charge_e": -1.65}, "As": {"coordination": 4.1, "bond_A": 2.311, "bader_charge_e": -1.05}}}, "r²SCAN": {"a_A": 3.25, "c_A": 5.293}, "PBEsol": {"a_A": 3.247, "c_A": 5.29}, "LDA": {"a_A": 3.217, "c_A": 5.244}, "gap_eV": {"r²SCAN+rVV10": 1.72, "r²SCAN": 1.71, "PBEsol": 1.25, "LDA": 1.45, "HSE06": 2.48}, "lowest_sites_found": [{"what": "As", "bonded_sites": ["Ga", "Ga", "Ga", "Ga"]}, {"what": "As", "bonded_sites": ["Ga", "Ga", "Ga", "Ga"]}, {"what": "As", "bonded_sites": ["Ga", "Ga", "Ga", "Ga"]}, {"what": "As", "bonded_sites": ["Ga", "Ga", "Ga", "Ga"]}]}, "layered hexagonal (held flat)": {"r²SCAN+rVV10": {"a_A": 3.345, "c_A": 5.0, "c_over_a": 1.495, "mean_u": 0.5, "least_and_most_buckling_of_a_column_A": [0.0, 0.0], "volume_per_cation_site_A3": 24.23, "by_element": {"Ga": {"coordination": 2.9, "bond_A": 1.918, "bader_charge_e": 1.62}, "N": {"coordination": 3.1, "bond_A": 1.909, "bader_charge_e": -1.67}, "As": {"coordination": 4.6, "bond_A": 2.319, "bader_charge_e": -1.03}}}, "r²SCAN": {"a_A": 3.343, "c_A": 5.075}, "PBEsol": {"a_A": 3.353, "c_A": 5.0}, "LDA": {"a_A": 3.324, "c_A": 4.942}, "gap_eV": {"r²SCAN+rVV10": 1.41, "r²SCAN": 1.37, "PBEsol": 0.93, "LDA": 1.17, "HSE06": 2.15}, "last_filled_and_first_empty_levels'_shifts_from_the_wurtzite_phase_eV": {"HSE06": [0.17, -0.16]}}, "rock salt": {"search": "PET-MAD relaxed 587 starts, of which 0 kept this phase, and r²SCAN+rVV10 refined 2.", "not_found": "In r²SCAN+rVV10 it distorted past our own limit of 0.40 Å rms. It ended 0.85 Å rms from that lattice's sites. That end lies at +733.0 meV per formula unit from the wurtzite phase."}, "zinc blende": {"search": "PET-MAD relaxed 251 starts, of which 251 kept this phase, and r²SCAN+rVV10 refined 18.", "r²SCAN+rVV10": {"a_A": 4.581, "volume_per_cation_site_A3": 24.04, "by_element": {"Ga": {"coordination": 3.8, "bond_A": 1.97, "bader_charge_e": 1.58}, "N": {"coordination": 4.0, "bond_A": 1.961, "bader_charge_e": -1.64}, "As": {"coordination": 4.0, "bond_A": 2.293, "bader_charge_e": -0.96}}}, "r²SCAN": {"a_A": 4.591}, "PBEsol": {"a_A": 4.589}, "LDA": {"a_A": 4.547}, "gap_eV": {"r²SCAN+rVV10": 1.21, "r²SCAN": 1.22, "PBEsol": 0.76, "LDA": 0.94, "HSE06": 1.88}, "last_filled_and_first_empty_levels'_shifts_from_the_wurtzite_phase_eV": {"HSE06": [0.28, -0.31]}, "lowest_sites_found": [{"what": "As", "bonded_sites": ["Ga", "Ga", "Ga", "Ga"]}, {"what": "As", "bonded_sites": ["Ga", "Ga", "Ga", "Ga"]}, {"what": "As", "bonded_sites": ["Ga", "Ga", "Ga", "Ga"]}, {"what": "As", "bonded_sites": ["Ga", "Ga", "Ga", "Ga"]}]}}, "r²SCAN+rVV10_structure_of_the_wurtzite_phase": {"cell_A": [[9.726, 0.0, 0.0], [0.0, 11.231, 0.0], [0.0, 0.0, 10.562]], "fractional_positions": {"Ga": "0.0024 0.0034 0.0030; 0.1437 0.2642 0.0043; 0.0018 0.1730 0.2532; 0.1697 0.4148 0.2531; 0.0024 0.0034 0.5030; 0.1437 0.2642 0.5043; 0.0018 0.1730 0.7532; 0.1697 0.4148 0.7531; 0.9969 0.5019 0.0031; 0.1649 0.7437 0.0032; 0.0230 0.6525 0.2543; 0.1643 0.9133 0.2531; 0.9969 0.5019 0.5031; 0.1649 0.7437 0.5032; 0.0230 0.6525 0.7543; 0.1643 0.9133 0.7531; 0.3334 0.9694 0.0046; 0.5229 0.2641 0.0042; 0.3333 0.1622 0.2119; 0.4969 0.4149 0.2531; 0.3334 0.9694 0.5046; 0.5229 0.2641 0.5042; 0.3333 0.1622 0.7119; 0.4969 0.4149 0.7531; 0.3334 0.5000 0.0028; 0.5019 0.7436 0.0033; 0.3333 0.6652 0.2533; 0.5023 0.9132 0.2531; 0.3334 0.5000 0.5028; 0.5019 0.7436 0.5033; 0.3333 0.6652 0.7533; 0.5023 0.9132 0.7531; 0.6644 0.0035 0.0030; 0.8334 0.2514 0.0033; 0.6647 0.1730 0.2532; 0.8333 0.4167 0.2528; 0.6644 0.0035 0.5030; 0.8334 0.2514 0.5033; 0.6647 0.1730 0.7532; 0.8333 0.4167 0.7528; 0.6698 0.5018 0.0032; 0.8334 0.7545 0.9619; 0.6438 0.6525 0.2543; 0.8332 0.9473 0.2545; 0.6698 0.5018 0.5032; 0.8334 0.7545 0.4619; 0.6438 0.6525 0.7543; 0.8332 0.9473 0.7545", "N": "0.0073 0.0098 0.1899; 0.1624 0.2543 0.1864; 0.9933 0.1692 0.4392; 0.1631 0.4248 0.4391; 0.0073 0.0098 0.6899; 0.1624 0.2543 0.6864; 0.9933 0.1692 0.9392; 0.1631 0.4248 0.9391; 0.0035 0.4918 0.1891; 0.1733 0.7475 0.1892; 0.0042 0.6623 0.4364; 0.1593 0.9068 0.4399; 0.0035 0.4918 0.6891; 0.1733 0.7475 0.6892; 0.0042 0.6623 0.9364; 0.1593 0.9068 0.9399; 0.3334 0.9870 0.1874; 0.5043 0.2545 0.1863; 0.5034 0.4248 0.4391; 0.3334 0.9870 0.6874; 0.5043 0.2545 0.6863; 0.5034 0.4248 0.9391; 0.3333 0.4993 0.1906; 0.4934 0.7473 0.1892; 0.3333 0.6651 0.4405; 0.5074 0.9067 0.4399; 0.3333 0.4993 0.6906; 0.4934 0.7473 0.6892; 0.3333 0.6651 0.9405; 0.5074 0.9067 0.9399; 0.6593 0.0099 0.1899; 0.8333 0.2515 0.1904; 0.6732 0.1693 0.4391; 0.8333 0.4173 0.4406; 0.6593 0.0099 0.6899; 0.8333 0.2515 0.6904; 0.6732 0.1693 0.9391; 0.8333 0.4173 0.9406; 0.6632 0.4919 0.1892; 0.6623 0.6622 0.4364; 0.8332 0.9297 0.4373; 0.6632 0.4919 0.6892; 0.6623 0.6622 0.9364; 0.8332 0.9297 0.9373", "As": "0.3332 0.1628 0.4323; 0.3332 0.1628 0.9323; 0.8334 0.7538 0.1822; 0.8334 0.7538 0.6822"}}, "run_times": ["one phase's search with PET-MAD, and its r²SCAN+rVV10 relaxations in our DFT code, 6 runs (96 atoms): 944 to 8,643 s each on 8 vCPUs (AMD EPYC, Intel Xeon).", "one route's r²SCAN+rVV10 relaxations and elastic bands in our DFT code, with starts and steps from PET-MAD (96 atoms): 2,711 s on 8 vCPUs (Intel Xeon).", "r²SCAN+rVV10 single points in our DFT code, with a search for lower electronic states and Bader charges (96 atoms): 1,218 s on 8 vCPUs (Intel Xeon).", "the phases, bands and saddle relaxed again in r²SCAN, in our DFT code, with steps from PET-MAD (96 atoms): 1,154 s on 8 vCPUs (Intel Xeon).", "r²SCAN single points in our DFT code, with a search for lower electronic states (96 atoms): 169 s on 8 vCPUs (AMD EPYC).", "the phases, bands and saddle relaxed again in PBEsol, in our DFT code, with steps from PET-MAD (96 atoms): 711 s on 8 vCPUs (Intel Xeon).", "PBEsol single points in our DFT code, with a search for lower electronic states (96 atoms): 176 s on 8 vCPUs (Intel Xeon).", "the phases, bands and saddle relaxed again in LDA, in our DFT code, with steps from PET-MAD (96 atoms): 628 s on 8 vCPUs (Intel Xeon).", "LDA single points in our DFT code, with a search for lower electronic states (96 atoms): 158 s on 8 vCPUs (Intel Xeon).", "HSE06 single points in our DFT code, with a search for lower electronic states (96 atoms): 94 s on one H100."]}